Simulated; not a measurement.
{"formula": "YbPd3B", "space_group": "Pm-3m", "property": "altermagnetism and spin splitting", "method": {"name": "r²SCAN", "program": "dft", "known_error": "Its classing of a given order agreed with a second analysis for all 137 antiferromagnets in our tests, so it is as sure as the calculated order and structure."}, "notes": ["The values leave out spin–orbit coupling.", "The remaining notes are on the crystal's structure and ground state.", "r²SCAN binds trivalent Yb too weakly, by about 0.6 eV for each Yb atom beyond its usual error, and divalent YbCl₂ by 0.4, in our tests against measurement. It also puts Yb's filled 4f levels too high, which narrows the gap of a compound of divalent Yb or closes it.", "r²SCAN can give a metal moments that are too large, or that the real one lacks, and can choose the wrong order."], "structure": {"cell": {"a": 4.275}, "sites": [["Yb", "1a", 0, 0, 0], ["Pd", "3c", 0, 0.5, 0.5], ["B", "1b", 0.5, 0.5, 0.5]], "relaxed_in": "r²SCAN", "starting_structure": "a calculated one from the Materials Project"}, "values": {"is_altermagnet": false, "largest_spin_moment_within_a_sphere_μB": 0.36}, "ground_state": {"method": "r²SCAN", "program": "dft", "energy_above_hull_meV_per_atom": 148, "magnetic_order": "antiferromagnetic"}, "notes_on_the_results": {"notes": ["In the calculated order, spins are opposed in 1/3 of the Yb–Yb pairs at 4.27 Å and in 2/3 at 6.05 Å. The real crystal's pattern can be another.", "It isn't an altermagnet, since a translation takes one spin's atoms to the other's, which makes the two spins' bands the same at every k-point. None of the orders that were searched is one."]}}